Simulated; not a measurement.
{"step": "H in a bond of the channel → H on the interface's O, in a cell of charge +1", "site": "one of the stack's own O atoms", "place": "1.5 Å into the amorphous Al₂O₃ from interface 2, the lower cation-terminated (001) face of In₀.₅Ga₀.₅As under Al₂O₃", "stack": "Al₂O₃ on cation-terminated In₀.₅Ga₀.₅As(001)", "series": ["a proton that crosses the interface in a stack of Al₂O₃ on cation-terminated In₀.₅Ga₀.₅As(001)"], "model": "The clean cell has 262 atoms and is 11.8 × 11.7 Å in the plane. It repeats 19 Å of In₀.₅Ga₀.₅As and 13 Å of amorphous Al₂O₃, with no vacuum. The cell is a periodic stack of 19 Å of In₀.₅Ga₀.₅As(001), at its own r²SCAN lattice in the plane, and 13 Å of amorphous Al₂O₃, of about 3.2 g/cm³. The alloy is ordered, with In and Ga in alternate planes that are normal to the interface. The channel's two faces have 19 In–O, 14 Ga–O and 2 Ga–H bonds. The film has just enough oxygen to close every shell. The learned potentials NEP89 and PET-MAD melted the film and cooled it over about 140 ps, with restraints that kept the faces' chosen bonds, the layers and a small dipole, and kept it from crystallising. It was chosen from several such quenches for a clean gap and a weak field in the channel, in r²SCAN. r²SCAN made and undid 12 defects in it, to let it settle, and relaxed its atoms and its period. A real interface has many local structures, and this is only one model. The disorder of so small a cell leaves a built-in field of about 0.5 V/nm in the film, in HSE06, which shifts its levels with depth.", "method": "Plane-wave PAW DFT in our DFT code, with waves that fade out about a cutoff of 510 eV and end at 561, the one k-point (¼, ¼, ¼) and 0.01 eV of Gaussian smearing. A model of springs sketched routes for this step, with its possible partners and the sides from which they meet. A learned potential followed those, and proposed 2 routes. The meta-GGA r²SCAN took a single point at each one's top, and relaxed the ends of each, with all atoms free in a fixed lattice. It ran a climbing-image nudged elastic band of five inner images on 1 of them. The screened hybrid HSE06 then relaxed that route's ends and band again. The values in the double range-separated hybrid HISS are single points on HSE06's structures. A charge's periodic images are removed by this study's own solution of Komsa and Pasquarello's model for layered dielectrics. A band edge is the bulk's in the same functional, lined up by the potential in its layer. Every functional's start, top and end were solved with a search for lower electronic states. This is one step at one site of one model, and another mechanism can be lower. The energies have no vibrations, tunnelling or temperature.", "known_errors": "Against 10 measured activation energies of H₂'s reaction with dangling bonds and of the H's loss, with zero-point terms, HSE06 was 0.35 eV off on average (16% of their size). That missed our marks, but beat predicting no change between like cases. The others' mean misses were: HISS 0.36 eV (17%), r²SCAN 0.39 eV (18%). At the Si and Ge of a channel, its barriers counted from H₂ in the gas were on average 0.33 eV too low (21%), and its energies to free an H atom 0.48 eV too high (18%). Some of the measured barriers count from H₂ dissolved in the oxide, which could move that first error by 0.1 eV (6%) either way. Those are all in Si, SiGe, SiC or SiO₂, and no other material's, passivant's or step's energy was checked. In 162 cases drawn at random, a wider search from another seed found a top over 0.1 eV lower in r²SCAN for 11, by up to 1.05 eV (65% of its barrier). In 124 cases, VASP's r²SCAN barrier on the same structures differed by 0.01 eV on average (0.9%).", "notes": ["In HSE06 and r²SCAN H263 starts on As14 alone, and not midway in a bond.", "In r²SCAN another route's end, with the products placed otherwise, lies 0.31 eV under this one's, so the barrier from there is that much higher."], "conventions": "The reaction energy is the end's less the start's. Each is this route's own local minimum, with the reactants or the products side by side, and their lowest form can lie well under it. Atoms keep their numbers in the clean stack, but for added ones and the site's own H, which follow those, and z runs across the layers. Each near atom is given in one periodic image, so a bond may cross the cell's edge. An IAO charge is an atom's charge in our DFT code's intrinsic atomic orbitals. This thin cell's gap is wider than the bulk's, so it can hold a carrier on atoms that it would leave in a thick layer.", "bonds_in_HSE06": {"broken": ["As14–H263", "O123–Al140"], "formed": ["In3–As14", "O123–H263"]}, "barrier_eV": {"HSE06": 0.96, "HISS": 1.16, "r²SCAN": 0.9}, "reverse_barrier_eV": {"HSE06": 1.74, "HISS": 1.96, "r²SCAN": 1.55}, "reaction_energy_eV": {"HSE06": -0.78, "HISS": -0.8, "r²SCAN": -0.65}, "agreement_of_the_functionals": {"spread_of_the_barrier": "0.26 eV, or 27% of HSE06's barrier", "all_give_the_reaction_energy_one_sign": true}, "paths": {"HSE06": {"distance_along_it_angstrom": [0.0, 1.02, 1.28, 1.97, 2.59, 3.75, 4.0], "uncorrected_energy_eV": [0.0, 0.19, 0.32, 0.96, -0.27, -0.78, -0.79], "lengths_angstrom": {"In3–As14": [3.57, 3.41, 3.29, 2.98, 2.81, 2.61, 2.61], "In3–H263": [2.17, 2.16, 2.17, 2.13, 2.25, 2.52, 2.53], "As14–H263": [1.53, 1.53, 1.54, 1.78, 2.38, 3.22, 3.28], "O123–Al140": [2.0, 2.01, 2.04, 2.35, 2.52, 2.42, 2.4], "O123–H263": [3.02, 2.45, 2.26, 1.5, 0.98, 0.97, 0.97]}}, "r²SCAN": {"distance_along_it_angstrom": [0.0, 0.7, 1.36, 2.01, 2.68, 3.34, 4.07], "uncorrected_energy_eV": [0.0, 0.07, 0.33, 0.9, -0.24, -0.58, -0.67], "lengths_angstrom": {"In3–As14": [3.58, 3.55, 3.26, 2.96, 2.79, 2.64, 2.61], "In3–H263": [2.16, 2.15, 2.18, 2.15, 2.29, 2.47, 2.56], "As14–H263": [1.53, 1.53, 1.55, 1.79, 2.45, 2.95, 3.27], "O123–Al140": [1.98, 1.98, 2.0, 2.21, 2.41, 2.38, 2.33], "O123–H263": [2.99, 2.64, 2.21, 1.49, 0.98, 0.97, 0.97]}}}, "hydrogen's_vibrations_in_r²SCAN": {"moving_atoms_with_all_others_held": ["H263"], "harmonic_modes_per_cm": {"start": [447, 480, 2060], "top": ["1079i", 844, 1112], "end": [698, 983, 3498]}, "zero_point_energy_to_add_eV": {"barrier": {"H": -0.064, "D": -0.045}, "reverse_barrier": {"H": -0.2, "D": -0.141}, "reaction_energy": {"H": 0.136, "D": 0.096}}}, "rates": {"about": "Estimates as (kT/h) exp(−barrier/kT), with any zero-point term above, and with no entropy or tunnelling. They are for atoms that already lie as at that end, so the supply of a reactant isn't in them. A barrier under 0.15 eV has none, nor has a path with no top between its ends, or an end that is held or that lies over a dip. The isotope ratio is from the harmonic partition functions of the modes above. An error of 0.1 eV is a factor of 18 at 125 °C, and of 6 at 400 °C.", "forward at 125 °C": {"log10_per_second": {"HSE06": 1.6, "HISS": -1.0, "r²SCAN": 2.3}, "spread_in_decades": 3.3, "rate_over_that_with_D_for_every_moving_H": 2.1}, "forward at 400 °C": {"log10_per_second": {"HSE06": 6.4, "HISS": 4.9, "r²SCAN": 6.9}, "spread_in_decades": 2.0, "rate_over_that_with_D_for_every_moving_H": 1.7}, "reverse at 125 °C": {"log10_per_second": {"HSE06": -6.6, "HISS": -9.4, "r²SCAN": -4.2}, "spread_in_decades": 5.2, "rate_over_that_with_D_for_every_moving_H": 5.7}, "reverse at 400 °C": {"log10_per_second": {"HSE06": 1.6, "HISS": 0.0, "r²SCAN": 3.0}, "spread_in_decades": 3.0, "rate_over_that_with_D_for_every_moving_H": 2.9}}, "electrons_in_HSE06": {"gap of In₀.₅Ga₀.₅As, eV": 0.52, "start": {"iao_charges": {"H263": -0.03, "In3": 0.97, "As14": -0.01, "O123": -0.85}}, "top": {"iao_charges": {"H263": 0.2, "In3": 0.91, "As14": -0.2, "O123": -0.82}}, "end": {"iao_charges": {"H263": 0.4, "In3": 0.77, "As14": -0.2, "O123": -0.74}}}, "ends_in_HSE06": {"start": [{"atom": "H263", "bonds_angstrom": {"As14": 1.527}}, {"atom": "In3", "bonds_angstrom": {"O123": 2.011, "O128": 2.085, "As11": 2.565}, "bond_angles_degrees": [73.0, 126.7, 158.4]}, {"atom": "As14", "bonds_angstrom": {"H263": 1.527, "Ga6": 2.545, "Ga24": 2.546, "In17": 2.667}, "bond_angles_degrees": [97.7, 104.2, 107.1, 110.5, 111.2, 122.8]}, {"atom": "O123", "bonds_angstrom": {"Al225": 1.728, "Al140": 1.997, "In3": 2.011}, "bond_angles_degrees": [102.0, 124.6, 131.6]}], "end": [{"atom": "H263", "bonds_angstrom": {"O123": 0.969}}, {"atom": "In3", "bonds_angstrom": {"O123": 2.189, "O128": 2.203, "As14": 2.61, "As11": 2.614}, "bond_angles_degrees": [69.7, 100.4, 109.8, 114.1, 117.6, 139.9]}, {"atom": "As14", "bonds_angstrom": {"Ga24": 2.508, "Ga6": 2.54, "In3": 2.61, "In17": 2.667}, "bond_angles_degrees": [96.4, 107.1, 107.3, 112.7, 113.1, 120.1]}, {"atom": "O123", "bonds_angstrom": {"H263": 0.969, "Al225": 1.795, "In3": 2.189}, "bond_angles_degrees": [99.3, 103.0, 136.5]}]}, "near_atoms_in_HSE06_angstrom": {"start": {"H263": [0.6, -0.1, 1.21], "O123": [0.42, 1.21, -1.51], "As14": [-0.4, -0.93, 2.01], "In3": [1.15, 1.78, 0.27], "O118": [2.32, -1.43, -0.1], "Ga6": [-1.55, -2.38, 0.26], "Al225": [1.08, 0.19, -2.74], "O128": [-0.52, 2.96, -0.1], "O227": [0.71, -1.52, -2.49], "O117": [-2.71, -1.28, -0.75], "Al197": [1.47, -2.5, -1.18], "Al140": [-1.06, 2.51, -1.79], "O169": [-2.17, 1.46, -2.73], "Ga24": [-1.68, 0.69, 3.5], "O232": [0.1, 0.56, -4.12], "In17": [1.35, -2.34, 3.44], "O183": [2.74, 0.43, -3.19], "As11": [2.86, 2.1, 2.16], "Al135": [-3.04, -1.79, -2.48], "Ga8": [-1.62, 3.9, 1.06], "Al237": [-1.66, 0.64, -4.14], "O178": [-0.21, 3.45, -3.02], "O253": [-2.32, -0.96, -3.93], "O216": [2.77, 3.48, -2.48], "Al144": [1.2, 4.4, -2.62], "O119": [2.95, 4.71, 0.06]}, "top, those over 0.1 Å from the start": {"H263": [0.0, 0.0, 0.0], "O123": [0.35, 0.83, -1.19], "As14": [-0.27, -0.64, 1.63], "In3": [1.1, 1.76, 0.5], "Al225": [1.06, 0.11, -2.63], "Al140": [-1.18, 2.53, -1.74], "Ga24": [-1.64, 0.72, 3.33], "O232": [0.09, 0.6, -3.99], "In17": [1.36, -2.15, 3.22], "As11": [2.92, 2.17, 2.23], "O178": [-0.21, 3.36, -2.96]}, "end, those over 0.1 Å from the start": {"H263": [-0.44, 0.17, -1.24], "O123": [0.29, 0.78, -1.39], "As14": [-0.36, -0.76, 1.91], "In3": [0.8, 1.23, 0.69], "Al225": [1.12, 0.08, -2.81], "O128": [-0.59, 2.75, -0.09], "Al140": [-1.21, 2.62, -1.76], "In17": [1.31, -2.22, 3.38]}}, "run_times": ["r²SCAN relaxation in our DFT code (262 atoms): 176 s on 16 vCPUs (AMD EPYC).", "r²SCAN single point with a search for lower states in our DFT code, 4 runs (262 to 263 atoms): 114 to 325 s each on 32 vCPUs (AMD EPYC, AMD EPYC 9755).", "sketches of the reaction's routes from a model of springs: 4 s on 2 vCPUs (AMD EPYC).", "searches for saddles and their ends with a learned potential, and not DFT (263 atoms): 19 s on one shared H100.", "r²SCAN single point in our DFT code, 2 runs (263 atoms): 108 to 194 s each on 16 vCPUs (Intel Xeon, Intel Xeon 6975P-C).", "r²SCAN relaxation of a reaction's end in our DFT code, 4 runs (263 atoms): 165 to 454 s each on 16 vCPUs (AMD EPYC, Intel Xeon).", "r²SCAN elastic band in our DFT code (263 atoms): 636 s on 32 vCPUs (Intel Xeon).", "HSE06 relaxation in our DFT code (262 atoms): 330 s on 32 vCPUs (AMD EPYC).", "HSE06 single point with a search for lower states in our DFT code (262 atoms): 55 s on one H200.", "HSE06 relaxation of a reaction's end in our DFT code, 2 runs (263 atoms): 330 to 457 s each on 32 vCPUs (Intel Xeon).", "HSE06 elastic band in our DFT code (263 atoms): 129 s on one H100.", "HSE06 single point with a search for lower states in our DFT code, 3 runs (263 atoms): 56 to 68 s each on one H100.", "HISS single point with a search for lower states in our DFT code, 4 runs (262 to 263 atoms): 70 to 74 s each on one H100.", "r²SCAN displacements of hydrogen in our DFT code, 3 runs (263 atoms): 436 to 1,020 s each on 16 vCPUs (AMD EPYC 9755, Intel Xeon, Intel Xeon 6975P-C)."]}